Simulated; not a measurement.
{"material": "Mo(110) on C(111) (diamond structure)", "family": "metal films on ceramics with which they would react", "design": {"metal": "Mo(110)", "substrate": "diamond(111)"}, "interface": "Mo(110) on C(111) (diamond structure)", "metal_structure": "bcc", "model": "A clean film on a clean face, at 0 K. It is strained to a common cell with at least six of its atoms to a layer, and never to a smaller one or a multiple of that, even where the two lattices match, so it usually meets the face at many different sites. The work of adhesion is the work to part them, or twice the metal's surface energy if that is less. The contact angle follows from it by the Young–Dupré equation.", "method": "r²SCAN+rVV10 with PAW at 450 eV, in the DFT code. The learned potential PET-MAD searched for the face's reconstruction and the film's placing, and DFT relaxed the lowest that it found, with the ceramic's lower half held and the film's outer layers rigid. There is no dipole correction. The ceramic's surface energy is for a slab 32 Å thick, with four times the layers of the one under the film and all its atoms free, by r²SCAN+rVV10, with its own PAW datasets and a smooth cutoff centred on 450 eV, with a dipole correction and 0.05 eV of smearing. A slab half as thick gives the same within 1%. Each material's crystal, the ceramic's surface energy, the metal's and an insulator's band edges were calculated once beforehand, and aren't among this design's timed runs. The crystals and edges are from the DFT code, and a surface energy whose method isn't given above is from the DFT code.", "check_against_measurements": {"summary": "This method failed its check. On 45 pairs that would react, changes in the work of adhesion were 1.3 J/m² from those of liquid drops, mostly read at second hand, where 0.45 was allowed and predicting none gives 0.94. Under half of the large changes had the right sign. The drops' works were divided by 0.78, for temperature. A real drop lies on the products of its reaction, while this film lies on the unreacted crystal. The angle was not scored, and the height and any barrier are unchecked.", "properties": {}}, "caution": "Some of these results are doubtful; see the notes after them.", "work_of_adhesion_J_per_m2": 2.88, "work_to_part_J_per_m2": 2.88, "work_to_part_before_sides_relax_J_per_m2": 3.89, "work_to_part_by_PET_MAD_J_per_m2": 2.38, "given_back_as_sides_relax_J_per_m2": {"film": 0.06, "ceramic": 0.95}, "contact_angle_degrees": 98, "metal_surface_energy_J_per_m2": 3.37, "ceramic_surface_energy_mean_of_both_faces_J_per_m2": 4.15, "first_layer_above_highest_ceramic_atom_angstrom": 2.02, "first_layer_to_nearest_ceramic_atom": {"Mo–C": {"least_angstrom": 2.12, "mean_angstrom": 2.42, "film_atoms": 8, "film_atoms_near_the_least": 4, "near_means_within_angstrom": 0.35}}, "in_the_top_angstrom_of_a_cell_of_the_bare_face": "4 C", "area_angstrom2": 54.8, "film_principal_strains": [0.0004, -0.0198], "angle_as_laid_between_film_shortest_in_plane_bond_and_face_shortest_repeat_degrees": 54.2, "k_mesh": [6, 2, 1], "electron_barrier_with_HSE06_edges_eV": 4.15, "ceramic_HSE06_gap_on_its_mesh_eV": 5.34, "barrier_range_over_the_middle_atoms_eV": 0.27, "barrier_definition": "The bulk's HSE06 conduction edge, lined up on the electrostatic potential at the slab's middle atoms, less the slab's r²SCAN+rVV10 Fermi level. The range is the span of those atoms' line-ups. That span is between single sites of a thin, relaxed slab, and isn't the mean's error. In 173 test designs the innermost atoms alone moved the mean by at most about 0.25 eV.", "bulk_HSE06_and_r2SCAN_edges_seconds_on_16_CPUs": 7, "structure_relaxed_by_PET_MAD": {"cell_angstrom": [[3.774, -2.179, 0.0], [6.29, 10.894, 0.0], [0.0, 0.0, 27.004]], "elements": ["C", "C", "C", "C", "C", "C", "C", "C", "C", "C", "C", "C", "C", "C", "C", "C", "C", "C", "C", "C", "C", "C", "C", "C", "C", "C", "C", "C", "C", "C", "C", "C", "C", "C", "C", "C", "C", "C", "C", "C", "C", "C", "C", "C", "C", "C", "C", "C", "C", "C", "C", "C", "C", "C", "C", "C", "C", "C", "C", "C", "C", "C", "C", "C", "C", "C", "C", "C", "C", "C", "C", "C", "C", "C", "C", "C", "C", "C", "C", "C", "Mo", "Mo", "Mo", "Mo", "Mo", "Mo", "Mo", "Mo", "Mo", "Mo", "Mo", "Mo", "Mo", "Mo", "Mo", "Mo", "Mo", "Mo", "Mo", "Mo", "Mo", "Mo", "Mo", "Mo", "Mo", "Mo", "Mo", "Mo", "Mo", "Mo", "Mo", "Mo"], "positions_angstrom": [[3.088, 1.123, 5.502], [4.346, 3.302, 5.502], [5.604, 5.48, 5.502], [6.862, 7.659, 5.502], [1.83, -1.056, 5.502], [1.926, 3.247, 6.195], [3.184, 5.425, 6.195], [4.442, 7.604, 6.195], [5.7, 9.783, 6.195], [0.668, 1.068, 6.195], [1.863, 0.378, 5.5], [3.121, 2.557, 5.5], [4.379, 4.736, 5.5], [5.637, 6.915, 5.5], [6.895, 9.094, 5.5], [4.274, 0.439, 6.2], [5.532, 2.618, 6.2], [6.79, 4.796, 6.2], [8.048, 6.975, 6.2], [3.016, -1.74, 6.2], [1.195, 0.762, 7.734], [2.453, 2.941, 7.734], [3.711, 5.12, 7.734], [4.969, 7.299, 7.734], [6.227, 9.478, 7.734], [3.811, 0.705, 7.754], [5.069, 2.884, 7.754], [6.327, 5.063, 7.754], [7.585, 7.242, 7.754], [2.553, -1.474, 7.754], [0.0, 0.0, 8.259], [1.258, 2.179, 8.259], [2.516, 4.358, 8.259], [3.774, 6.537, 8.259], [5.032, 8.715, 8.259], [2.516, -0.0, 8.259], [3.774, 2.179, 8.259], [5.032, 4.358, 8.259], [6.29, 6.537, 8.259], [7.548, 8.715, 8.259], [-0.006, 0.004, 9.909], [1.255, 2.181, 9.912], [2.515, 4.359, 9.914], [3.772, 6.538, 9.913], [5.028, 8.718, 9.91], [2.506, 0.006, 9.74], [3.768, 2.182, 9.739], [5.028, 4.36, 9.74], [6.282, 6.542, 9.739], [7.537, 8.723, 9.742], [2.567, 1.424, 10.316], [3.827, 3.601, 10.312], [5.085, 5.78, 10.313], [6.338, 7.961, 10.322], [1.304, -0.752, 10.325], [4.985, 1.48, 10.348], [6.246, 3.657, 10.352], [7.499, 5.84, 10.342], [8.754, 8.021, 10.336], [3.722, -0.696, 10.338], [1.942, 1.773, 12.723], [3.191, 3.967, 12.697], [4.458, 6.146, 12.7], [5.734, 8.318, 12.76], [0.702, -0.41, 12.788], [4.498, 1.762, 11.84], [5.75, 3.942, 11.848], [7.024, 6.113, 11.831], [8.298, 8.284, 11.825], [3.258, -0.43, 11.826], [0.604, 1.109, 12.699], [1.848, 3.301, 12.758], [3.094, 5.472, 12.784], [4.364, 7.637, 12.72], [5.641, 9.815, 12.695], [3.062, 1.138, 11.823], [4.305, 3.325, 11.819], [5.569, 5.5, 11.819], [6.846, 7.669, 11.833], [1.819, -1.05, 11.841], [5.488, 4.293, 14.847], [8.116, 4.582, 14.746], [7.012, 7.046, 14.829], [9.73, 7.301, 14.767], [8.57, 9.776, 14.847], [11.278, 10.014, 14.745], [10.194, 12.472, 14.83], [6.538, 1.88, 14.77], [4.653, 2.959, 16.971], [7.343, 3.222, 17.066], [6.238, 5.68, 16.97], [8.918, 5.943, 17.054], [7.838, 8.385, 16.971], [10.494, 8.665, 17.068], [9.4, 11.115, 16.971], [12.063, 11.389, 17.053], [5.459, 4.31, 19.281], [8.132, 4.582, 19.281], [7.032, 7.033, 19.281], [9.705, 7.306, 19.281], [8.604, 9.757, 19.281], [11.277, 10.029, 19.281], [10.176, 12.48, 19.281], [6.56, 1.859, 19.281], [4.673, 2.948, 21.504], [7.346, 3.22, 21.504], [6.245, 5.672, 21.504], [8.918, 5.944, 21.504], [7.818, 8.395, 21.504], [10.491, 8.668, 21.504], [9.39, 11.119, 21.504], [12.063, 11.391, 21.504]]}, "structure_relaxed_by_DFT": {"cell_angstrom": [[3.774, -2.179, 0.0], [6.29, 10.894, 0.0], [0.0, 0.0, 27.004]], "elements": ["C", "C", "C", "C", "C", "C", "C", "C", "C", "C", "C", "C", "C", "C", "C", "C", "C", "C", "C", "C", "C", "C", "C", "C", "C", "C", "C", "C", "C", "C", "C", "C", "C", "C", "C", "C", "C", "C", "C", "C", "C", "C", "C", "C", "C", "C", "C", "C", "C", "C", "C", "C", "C", "C", "C", "C", "C", "C", "C", "C", "C", "C", "C", "C", "C", "C", "C", "C", "C", "C", "C", "C", "C", "C", "C", "C", "C", "C", "C", "C", "Mo", "Mo", "Mo", "Mo", "Mo", "Mo", "Mo", "Mo", "Mo", "Mo", "Mo", "Mo", "Mo", "Mo", "Mo", "Mo", "Mo", "Mo", "Mo", "Mo", "Mo", "Mo", "Mo", "Mo", "Mo", "Mo", "Mo", "Mo", "Mo", "Mo", "Mo", "Mo"], "positions_angstrom": [[3.088, 1.123, 5.502], [4.346, 3.302, 5.502], [5.604, 5.48, 5.502], [6.862, 7.659, 5.502], [1.83, -1.056, 5.502], [1.926, 3.247, 6.195], [3.184, 5.425, 6.195], [4.442, 7.604, 6.195], [5.7, 9.783, 6.195], [0.668, 1.068, 6.195], [1.863, 0.378, 5.5], [3.121, 2.557, 5.5], [4.379, 4.736, 5.5], [5.637, 6.915, 5.5], [6.895, 9.094, 5.5], [4.274, 0.439, 6.2], [5.532, 2.618, 6.2], [6.79, 4.796, 6.2], [8.048, 6.975, 6.2], [3.016, -1.74, 6.2], [1.195, 0.762, 7.734], [2.453, 2.941, 7.734], [3.711, 5.12, 7.734], [4.969, 7.299, 7.734], [6.227, 9.478, 7.734], [3.811, 0.705, 7.754], [5.069, 2.884, 7.754], [6.327, 5.063, 7.754], [7.585, 7.242, 7.754], [2.553, -1.474, 7.754], [0.0, 0.0, 8.259], [1.258, 2.179, 8.259], [2.516, 4.358, 8.259], [3.774, 6.537, 8.259], [5.032, 8.715, 8.259], [2.516, 0.0, 8.259], [3.774, 2.179, 8.259], [5.032, 4.358, 8.259], [6.29, 6.537, 8.259], [7.548, 8.715, 8.259], [-0.003, 0.002, 9.906], [1.256, 2.18, 9.908], [2.515, 4.359, 9.909], [3.773, 6.538, 9.909], [5.03, 8.717, 9.906], [2.507, 0.005, 9.738], [3.766, 2.183, 9.736], [5.025, 4.362, 9.737], [6.282, 6.542, 9.737], [7.538, 8.721, 9.739], [2.567, 1.425, 10.315], [3.825, 3.603, 10.312], [5.082, 5.78, 10.314], [6.339, 7.96, 10.318], [1.306, -0.753, 10.321], [4.984, 1.481, 10.345], [6.243, 3.659, 10.349], [7.499, 5.839, 10.342], [8.756, 8.019, 10.338], [3.724, -0.698, 10.34], [1.95, 1.773, 12.727], [3.191, 3.965, 12.7], [4.461, 6.149, 12.713], [5.744, 8.309, 12.75], [0.714, -0.414, 12.773], [4.506, 1.757, 11.837], [5.758, 3.938, 11.846], [7.031, 6.109, 11.832], [8.304, 8.28, 11.827], [3.266, -0.432, 11.83], [0.614, 1.105, 12.714], [1.843, 3.297, 12.754], [3.094, 5.475, 12.778], [4.371, 7.64, 12.729], [5.65, 9.808, 12.7], [3.065, 1.136, 11.826], [4.308, 3.323, 11.82], [5.572, 5.499, 11.824], [6.849, 7.667, 11.831], [1.822, -1.052, 11.84], [5.485, 4.293, 14.832], [8.118, 4.582, 14.792], [7.015, 7.033, 14.807], [9.733, 7.287, 14.772], [8.574, 9.774, 14.829], [11.283, 10.018, 14.792], [10.183, 12.469, 14.808], [6.528, 1.875, 14.773], [4.648, 2.956, 16.986], [7.333, 3.225, 17.064], [6.233, 5.672, 16.997], [8.917, 5.935, 17.049], [7.833, 8.38, 16.985], [10.497, 8.661, 17.063], [9.392, 11.11, 16.996], [12.051, 11.388, 17.049], [5.454, 4.306, 19.27], [8.127, 4.578, 19.27], [7.026, 7.029, 19.27], [9.7, 7.301, 19.27], [8.599, 9.753, 19.27], [11.272, 10.025, 19.27], [10.171, 12.476, 19.27], [6.555, 1.854, 19.27], [4.668, 2.944, 21.493], [7.341, 3.216, 21.493], [6.24, 5.667, 21.493], [8.913, 5.94, 21.493], [7.813, 8.391, 21.493], [10.486, 8.663, 21.493], [9.385, 11.114, 21.493], [12.058, 11.387, 21.493]]}, "notes_on_the_results": {"warnings": ["The ceramic's top, from which the height is taken, is at its highest C, and 0.22 Å above the bare face's. Of the atoms in its outer 1 Å, 10 of 20 C have risen by 0.14 to 0.22 Å. The rest have kept their heights within 0.1 Å.", "The film lies on a thinner slab than the surface energy is for, and wasn't tried on a thicker one.", "By PET-MAD's energies of known phases, these two would react, by 0.15 eV an atom. This is their contact before any new phase has grown."]}, "run_times": ["search of a film's placings with PET-MAD (112 atoms): 40 s on 16 vCPUs (Intel Xeon).", "r²SCAN+rVV10 relaxation of a slab, 5 runs (32 to 112 atoms): 34 to 277 s each on 16 vCPUs (AMD EPYC, Intel Xeon).", "r²SCAN+rVV10 levels of a slab (112 atoms): 56 s on 16 vCPUs (Intel Xeon)."]}